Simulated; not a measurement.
{"conductor": "OsAl (CsCl type)", "space_group": "Pm-3m (221)", "shape": "a free-standing wire along [110]", "atoms_in_the_bare_cut's_repeat": "Al8Os8", "nominal_diameter_nm_at_r²SCAN's_lattice": 0.8, "series": ["The wires of OsAl (CsCl type) along [110]", "Conductors' bare wires of about 0.8 nm in diameter"], "about": "The ballistic conductance counts the channels that are open along the current, with the atoms at rest. It's the most that this perfect periodic structure could pass, with ideal contacts, and isn't a resistivity: a real line conducts far less once it's longer than a mean free path, and roughness can scatter its surface's states most.", "method": "Plane-wave PAW DFT in VASP, in r²SCAN, PBEsol, RPBE and PBEsol+SOC, at 450 eV, with the datasets Al and Os, about 11 Å of vacuum and no dipole correction. The structure is r²SCAN's, and in PBEsol and RPBE it's scaled evenly to that method's own bulk volume, without being relaxed again. PBEsol+SOC adds spin–orbit coupling to PBEsol's converged potential from a run with no spin, without further self-consistency. The self-consistent run, which gives the work function, has a Gaussian smearing of 0.06 eV, and k-points that span 60 Å or more. In its fixed potential we took the bands and their slopes at 45 k-points in r²SCAN, on a mesh that is 3 times as fine near the Fermi level. Our own script then continued each level linearly across its cell of that mesh, found the chemical potential at 300 K, and averaged the number of open channels over the electrons' energies. The bulk's values are calculated likewise, along the same direction. The nominal diameter and cross-section are those of a cylinder that holds the conductor's atoms at the bulk's mean volume for an atom. The excess energy is at 0 K, over as much of the bulk crystal as its atoms make. 1 fΩ m² is 10⁻¹⁵ Ω m², and one quantum is 77.5 µS.", "structure_found_by": "Of the round cuts of about this diameter through the crystal, we took the one that breaks the fewest bonds for its girth and keeps near the formula, by a count of bonds and not by DFT. It keeps r²SCAN's bulk lattice along its axis, in the shortest repeat. PBEsol relaxed all its atoms, both as cut and from a shaken start with no symmetry. The shaken one ended no lower, to within 6 meV, so r²SCAN then relaxed the other. Longer repeats and other packings weren't searched, so it needn't be the lowest form, and a real wire might reconstruct or break up. r²SCAN's relaxation has 0.1 eV of smearing, and k-points that span 80 Å or more. With those it also tried a start with parallel moments and one with mixed signs. The cell is 0.030 eV lower with moments, so it was relaxed again with them, and the other methods start from those. Each method's final run also started from larger moments, whose state is taken, with no further relaxation, if it's over 3 meV lower. r²SCAN was also searched again with its final run's settings, from parallel and mixed moments, and the lowest settled state is taken if it's over 3 meV lower, in that method alone and with no further relaxation. Another magnetic order may be lower still.", "tests": "Our sums gave free electrons' exact conductance within 1% in one, two and three dimensions, but they can miscount at a node or a small gap, usually upwards, unless the mesh there is very fine. Several metals' bulk conductances are within about 1% of those that a second code, our DFT code, gave by another method, and CoSi's and CuAl2's within 3%. A finer mesh moved most tested bulks' by at most about 1%. In six wires, of Cu, Ru, Mo, NiAl, CoSi and NbAs, a cutoff of 600 eV, 5 Å more vacuum or denser k-points in the self-consistent run moved r²SCAN's conductance by at most 1.3%, its excess energy by 0.2% and its work function by 0.09 eV (2%). Two other settings matter more. ", "lab_check": "The conductance hasn't been checked against measurements. The work functions missed our check, on 24 clean faces of ten elements, in films of 1.5 nm or more, against Derry, Kern and Worth's recommended values (as arXiv:1902.07811 quotes them). On average r²SCAN's were 0.28 eV (5.9%) off, PBEsol's 0.20 eV (4.2%) and RPBE's 0.41 eV (8.7%), mostly too low, where our mark was 5%. Their changes between faces were 38 to 43% off, against a mark of 35%, though about 89% had the right sign.", "doubts": ["Some of these results are doubtful; see the notes after them."], "results": {"r²SCAN": {"ballistic_conductance_along": {"[110]": {"in_quanta_of_2e2_over_h": 4.3, "per_area_of_the_cross_section_per_fOhm_m2": 0.655, "the_bulk's_per_fOhm_m2": 1.36, "over_the_bulk's": 0.482, "quanta_with_the_chemical_potential_shifted_by_eV": {"-0.2": 4.1, "-0.1": 3.5, "+0.1": 4.87, "+0.2": 4.24}, "percent_in_the_up_spin": 43, "conductivity_over_the_bulk's_if_all_states_had_one_lifetime": 0.274}}, "density_of_states_at_the_chemical_potential_per_eV_and_atom_of_the_conductor": 0.447, "the_bulk's_density_of_states": 0.623, "work_function_eV": 4.31, "excess_energy_eV_per_atom": 1.2, "excess_energy_per_nominal_surface_J_m2": 2.87, "moments_in_the_atoms'_spheres_muB": {"least": -0.04, "most": 0.19, "sum": 0.6}}, "PBEsol": {"lengths_scaled_by": 0.9991, "ballistic_conductance_along": {"[110]": {"in_quanta_of_2e2_over_h": 5.28, "per_area_of_the_cross_section_per_fOhm_m2": 0.806, "the_bulk's_per_fOhm_m2": 1.37, "over_the_bulk's": 0.588, "quanta_with_the_chemical_potential_shifted_by_eV": {"-0.2": 5.05, "-0.1": 5.16, "+0.1": 4.45, "+0.2": 3.57}, "conductivity_over_the_bulk's_if_all_states_had_one_lifetime": 0.281}}, "density_of_states_at_the_chemical_potential_per_eV_and_atom_of_the_conductor": 0.719, "the_bulk's_density_of_states": 0.643, "work_function_eV": 4.33, "excess_energy_eV_per_atom": 1.208, "excess_energy_per_nominal_surface_J_m2": 2.9, "moments_in_the_atoms'_spheres_muB": "none"}, "RPBE": {"lengths_scaled_by": 1.0117, "ballistic_conductance_along": {"[110]": {"in_quanta_of_2e2_over_h": 4.52, "per_area_of_the_cross_section_per_fOhm_m2": 0.673, "the_bulk's_per_fOhm_m2": 1.33, "over_the_bulk's": 0.505, "quanta_with_the_chemical_potential_shifted_by_eV": {"-0.2": 5.05, "-0.1": 4.94, "+0.1": 4.88, "+0.2": 3.67}, "percent_in_the_up_spin": 42, "conductivity_over_the_bulk's_if_all_states_had_one_lifetime": 0.263}}, "density_of_states_at_the_chemical_potential_per_eV_and_atom_of_the_conductor": 0.594, "the_bulk's_density_of_states": 0.683, "work_function_eV": 4.21, "excess_energy_eV_per_atom": 1.029, "excess_energy_per_nominal_surface_J_m2": 2.41, "moments_in_the_atoms'_spheres_muB": {"least": -0.02, "most": 0.13, "sum": 0.44}}, "PBEsol+SOC": {"lengths_scaled_by": 0.9991, "ballistic_conductance_along": {"[110]": {"in_quanta_of_2e2_over_h": 4.83, "per_area_of_the_cross_section_per_fOhm_m2": 0.737, "the_bulk's_per_fOhm_m2": 1.25, "over_the_bulk's": 0.589, "quanta_with_the_chemical_potential_shifted_by_eV": {"-0.2": 4.09, "-0.1": 4.55, "+0.1": 3.66, "+0.2": 3.05}, "conductivity_over_the_bulk's_if_all_states_had_one_lifetime": 0.259}}, "density_of_states_at_the_chemical_potential_per_eV_and_atom_of_the_conductor": 0.754, "the_bulk's_density_of_states": 0.63}}, "agreement_on_the_conductance_per_area": {"[110]": {"range_across_methods_as_percent_of_their_mean": 21, "it_is": "below the bulk's in every method"}}, "inside_the_wire": {"about": "In r²SCAN. The shares of the conductance along [110] weigh each state by its projections on the atoms' spheres, which favour d orbitals.", "a_bond_joins_atoms_of_the_ideal_cut_within_A": 3.12, "percent_of_the_bulk's_bonds_lost": 34, "mean_change_in_a_bond's_length_percent": 0.2, "widest_distance_across_between_nuclei_A": 7.9, "percent_of_atoms_that_lost_a_bond": 88, "percent_of_the_conductance_on_those": 97}, "structure_in_r²SCAN": {"repeat_A": [[4.2392, 0.0, 0.0]], "currents'_directions": {"[110]": [1.0, 0.0, 0.0]}, "atoms_A": [["Al", 0.0, 3.842, 7.794], ["Al", 2.12, 5.158, 7.794], ["Os", 2.12, 2.912, 9.284], ["Os", 2.12, 2.912, 6.305], ["Os", 0.0, 6.088, 9.284], ["Os", 0.0, 6.088, 6.305], ["Al", 2.12, 0.544, 7.794], ["Al", 0.0, 3.738, 10.471], ["Al", 0.0, 3.738, 5.118], ["Os", 0.0, 1.629, 8.954], ["Os", 0.0, 1.629, 6.635], ["Al", 2.12, 5.262, 10.471], ["Al", 2.12, 5.262, 5.118], ["Al", 0.0, 8.456, 7.794], ["Os", 2.12, 7.371, 8.954], ["Os", 2.12, 7.371, 6.635]], "their_moments_muB": [0.0, 0.0, -0.04, -0.04, -0.04, -0.04, 0.0, 0.0, 0.0, 0.19, 0.19, 0.0, 0.0, 0.0, 0.19, 0.19]}, "notes_on_the_results": {"doubts": ["An atom moved by 0.8 Å from the ideal cut, so this has partly rebuilt itself, and may no longer have the named faces or the crystal's packing.", "It has moments in r²SCAN, unlike the bulk in these runs. r²SCAN tends to overestimate a metal's moments, so they may be too large or spurious.", "The methods differ by over half on the largest moment, which is part of their spread.", "Its moments gain only 30 meV, on few k-points, and weren't checked on denser ones, which removed some such gains in other wires.", "PBEsol's state has some spin, which PBEsol+SOC leaves out, so their difference needn't have the size, or even the sign, of spin–orbit coupling's own effect."]}, "run_times": ["r²SCAN relaxation of a bulk crystal, in VASP (2 atoms): 13 s on 16 vCPUs (AMD EPYC).", "r²SCAN bands of a bulk crystal, in VASP (2 atoms): 427 s on 16 vCPUs (AMD EPYC).", "PBEsol relaxation of a bulk crystal, in VASP, 2 runs (2 atoms): 7 to 10 s each on 16 vCPUs (AMD EPYC, Intel Xeon).", "PBEsol bands of a bulk crystal, in VASP (2 atoms): 176 s on 16 vCPUs (AMD EPYC).", "RPBE relaxation of a bulk crystal, in VASP, 2 runs (2 atoms): 8 to 12 s each on 16 vCPUs (AMD EPYC).", "RPBE bands of a bulk crystal, in VASP (2 atoms): 134 s on 16 vCPUs (Intel Xeon).", "PBEsol bands with spin–orbit coupling of a bulk crystal, in VASP (2 atoms): 697 s on 16 vCPUs (AMD EPYC).", "PBEsol relaxation of a wire, in VASP, 2 runs (16 atoms): 330 to 623 s each on 32 vCPUs (AMD EPYC).", "r²SCAN relaxation of a wire, in VASP, 2 runs (16 atoms): 251 to 561 s each on 32 vCPUs (AMD EPYC).", "r²SCAN single point of a wire, in VASP, 5 runs (16 atoms): 194 to 533 s each on 32 vCPUs (AMD EPYC, Intel Xeon).", "r²SCAN bands of a wire, in VASP (16 atoms): 1,195 s on 32 vCPUs (AMD EPYC).", "r²SCAN single point of a bulk crystal, in VASP (2 atoms): 95 s on 16 vCPUs (AMD EPYC).", "PBEsol bands of a wire, in VASP (16 atoms): 433 s on 32 vCPUs (AMD EPYC).", "PBEsol single point of a wire, in VASP (16 atoms): 93 s on 32 vCPUs (AMD EPYC).", "PBEsol single point of a bulk crystal, in VASP (2 atoms): 38 s on 16 vCPUs (AMD EPYC).", "RPBE bands of a wire, in VASP (16 atoms): 546 s on 32 vCPUs (AMD EPYC).", "RPBE single point of a wire, in VASP (16 atoms): 107 s on 32 vCPUs (AMD EPYC).", "RPBE single point of a bulk crystal, in VASP (2 atoms): 53 s on 16 vCPUs (AMD EPYC).", "PBEsol bands with spin–orbit coupling of a wire, in VASP (16 atoms): 1,059 s on 32 vCPUs (AMD EPYC)."]}